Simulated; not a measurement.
{"formula": "Ta3N5", "space_group": "Cmcm", "property": "a dopant's or impurity's charge states, levels and formation energy", "of": {"defect": "Ag on Ta's site", "site": ["Ta", "8f", 0, 0.1334, 0.56]}, "series": ["Guests on Ta's site in Ta3N5 (Cmcm)", "Ag on Ta's site in different crystals"], "results": {"r²SCAN": {"method": {"name": "r²SCAN supercell at one k-point, searched from several starting structures in PBEsol, corrected for its size, and set against HSE06's band edges, with the energies of the states that are stable or nearly so from a larger supercell of 160 atoms", "program": "VASP 6.6.1 for the supercells and the alignment of the band edges, and our DFT code for the host's permittivities, gap in HSE06 and competing phases, with our own scripts for the search, the relaxations and the size correction", "known_error": "As it's run here, against 33 measured levels of 4d and 5d metals on a site (21 in Si or Ge), this method was 0.18 eV off on average, or 14% of the gap (35% at worst), and mostly too high, where guessing mid-gap is 26% off. Any that it didn't find in the gap (5) count as at its edge. That passed our mark. The tests of the method as it's run here weren't blind: the calculation, and our rules for which values count, were refined after results on those cases had been seen, though nothing was fitted to them. Formation energies were checked only for 8 interstitial 3d metals in Si, and were 0.43 eV (16%) from measured ones on average, and mostly too low.", "formation_energies": "They are VASP's, all raised by 0.01 eV, which is our DFT code's difference from it on single points at a charge of +2, each with its own elements. That is because VASP's PAW files here are lighter. At a charge of +4 the shifted energy still lies about 0.14 eV above our DFT code's."}, "values": {"host_band_gap_in_HSE06_eV": 2.27, "stable_charges": [4, 2, -2, -3, -4], "transition_levels": [{"charges": "+4/+2", "above_valence_band_eV": 0.31, "below_conduction_band_eV": 1.96}, {"charges": "+2/-2", "above_valence_band_eV": 1.34, "below_conduction_band_eV": 0.93}, {"charges": "-2/-3", "above_valence_band_eV": 1.43, "below_conduction_band_eV": 0.84}, {"charges": "-3/-4", "above_valence_band_eV": 1.63, "below_conduction_band_eV": 0.64}], "formation_energy_with_fermi_level_at_valence_band_top_eV": {"+4": 4.02, "+3": 4.45, "+2": 4.64, "0": 7.85, "-1": 9.09, "-2": 10.0, "-3": 11.44, "-4": 13.07}, "formation_energy_with_fermi_level_in_mid_gap_eV": 6.91, "growth_for_these_energies": {"chemical_potentials_from_elements_at_0_K_eV": {"Ag": 0.0, "Ta": -1.74}, "in_equilibrium_with": ["elemental Ag", "solid Ta₃N₄ (structure from our own calculations)"]}, "unpaired_electrons": {"+4": 0, "+2": 0, "-2": null, "-3": 1, "-4": 0}, "capture_of_a_carrier": {"charge_before": -1, "captures": "electron", "zero_phonon_line_eV": 1.36, "relaxation_energy_eV": 0.46, "mean_phonon_energy_meV": 61, "huang_rhys_factor": 7.5, "classical_barrier_to_nonradiative_capture_eV": 0.44, "emission_peak_if_radiative_eV": 0.9, "emission_width_at_300_K_eV": 0.43}}, "bader_charges": {"method": "Bader's partition of r²SCAN's density in our DFT code, on VASP's structures and spins, in units of e. They are usually much smaller than formal charges.", "by_the_cell's_charge": {"+4": {"guest": 0.95, "atom_that_it_replaces": 2.69, "nearest_neighbours": [{"element": "N", "count": 6, "mean_charge": -1.01, "in_the_perfect_crystal": -1.63}]}, "+2": {"guest": 0.54, "atom_that_it_replaces": 2.69, "nearest_neighbours": [{"element": "N", "count": 4, "mean_charge": -1.2, "in_the_perfect_crystal": -1.61}]}, "−2": {"guest": 0.94, "atom_that_it_replaces": 2.69, "nearest_neighbours": [{"element": "N", "count": 5, "mean_charge": -1.45, "in_the_perfect_crystal": -1.62}]}, "−3": {"guest": 0.79, "atom_that_it_replaces": 2.69, "nearest_neighbours": [{"element": "N", "count": 5, "mean_charge": -1.49, "in_the_perfect_crystal": -1.62}]}, "−4": {"guest": 0.57, "atom_that_it_replaces": 2.69, "nearest_neighbours": [{"element": "N", "count": 3, "mean_charge": -1.53, "in_the_perfect_crystal": -1.63}]}}}, "second_code": {"method": "Our DFT code repeated the stable states in r²SCAN as single points on VASP's structures and spins, with its own PAW files and its own energies of the elements. It then searched each for a lower electronic state, with the spin free and the atoms held. The structures, the band edges, any change in a larger supercell and any hydrogen-like estimate are taken from the first calculation, so those aren't checked.", "levels_above_valence_band": {"(+4/+2)": {"VASP_eV": 0.31, "dft_eV": 0.38, "difference_as_percent_of_the_gap": 3.0}, "(+2/−2)": {"VASP_eV": 1.34, "dft_eV": 1.34, "difference_as_percent_of_the_gap": 0.1}, "(−2/−3)": {"VASP_eV": 1.43, "dft_eV": 1.4, "difference_as_percent_of_the_gap": -1.5}, "(−3/−4)": {"VASP_eV": 1.63, "dft_eV": 1.63, "difference_as_percent_of_the_gap": 0.1}}, "formation_energy_from_the_elements_in_mid_gap": {"VASP_eV": 8.64, "dft_eV": 8.65, "difference_as_percent": 0.1}, "search_by_charge": {"+4": "It found no state more than 0.05 eV lower.", "+2": "It found no state more than 0.05 eV lower.", "−2": "It found no state more than 0.05 eV lower.", "−3": "It found no state more than 0.05 eV lower.", "−4": "It found no state more than 0.05 eV lower."}}, "g0w0": {"method": "Our DFT code ran G₀W₀ from r²SCAN, without spin–orbit coupling, on the host's own cell, with a k-mesh of 4×4×2, and on the defect's closed shells, with the supercell's 80 sites and one k-point. A closed shell's quasiparticle gives the level with the atoms held, and our own code corrects that for the cell's size, taking its charge as a point. VASP's energy of the relaxation that follows is added where an electron leaves, and subtracted where one arrives. A level that takes several electrons at once is the mean of its steps. These levels weren't converged in the cell's size or checked against measurements, and a d or f level can depend strongly on the functional from which G₀W₀ starts.", "host's_gap_eV": 2.08, "levels": {"(+4/+2)": {"r²SCAN's_level_as_percent_of_HSE06's_gap": 14, "G₀W₀'s_level_above_its_valence_band_eV": 0.07, "as_percent_of_its_gap": 3, "steps": [{"from_charge": 4, "to_charge": 3, "G₀W₀'s_level_with_the_atoms_held_eV": 0.58, "r²SCAN's_relaxation_energy_eV": 0.33, "change_in_a_larger_supercell_eV": -0.05}, {"from_charge": 2, "to_charge": 3, "G₀W₀'s_level_with_the_atoms_held_eV": -0.22, "r²SCAN's_relaxation_energy_eV": 0.5, "change_in_a_larger_supercell_eV": -0.34}]}, "(+2/−2)": {"r²SCAN's_level_as_percent_of_HSE06's_gap": 59, "G₀W₀'s_level_above_its_valence_band_eV": 1.2, "as_percent_of_its_gap": 58, "steps": [{"from_charge": 2, "to_charge": 1, "G₀W₀'s_level_with_the_atoms_held_eV": 2.04, "r²SCAN's_relaxation_energy_eV": 0.35, "change_in_a_larger_supercell_eV": 0.25}, {"from_charge": 0, "to_charge": 1, "G₀W₀'s_level_with_the_atoms_held_eV": 0.15, "r²SCAN's_relaxation_energy_eV": 0.91, "change_in_a_larger_supercell_eV": -0.07}, {"from_charge": 0, "to_charge": -1, "G₀W₀'s_level_with_the_atoms_held_eV": 1.93, "r²SCAN's_relaxation_energy_eV": 0.8, "change_in_a_larger_supercell_eV": 0.05}, {"from_charge": -2, "to_charge": -1, "G₀W₀'s_level_with_the_atoms_held_eV": 0.34, "r²SCAN's_relaxation_energy_eV": 0.36}]}, "(−2/−3)": {"r²SCAN's_level_as_percent_of_HSE06's_gap": 63, "G₀W₀'s_level_above_its_valence_band_eV": 1.24, "as_percent_of_its_gap": 60, "steps": [{"from_charge": -2, "to_charge": -3, "G₀W₀'s_level_with_the_atoms_held_eV": 1.77, "r²SCAN's_relaxation_energy_eV": 0.58, "change_in_a_larger_supercell_eV": 0.05}]}, "(−3/−4)": {"r²SCAN's_level_as_percent_of_HSE06's_gap": 72, "G₀W₀'s_level_above_its_valence_band_eV": 1.43, "as_percent_of_its_gap": 69, "steps": [{"from_charge": -4, "to_charge": -3, "G₀W₀'s_level_with_the_atoms_held_eV": 0.78, "r²SCAN's_relaxation_energy_eV": 0.57, "change_in_a_larger_supercell_eV": 0.09}]}}}}, "HSE06": {"method": {"name": "HSE06 supercell at one k-point, with the atoms relaxed from where r²SCAN left them after a search in PBEsol, and corrected for its size, with r²SCAN's changes of energy in a larger supercell of 160 atoms", "program": "Our DFT code, after the semilocal runs in VASP 6.6.1, with our own scripts for the search, the relaxations and the size correction", "known_error": "As it's run here, against 33 measured levels of 4d and 5d metals on a site (21 in Si or Ge), this method was 0.12 eV off on average, or 10% of the gap (32% at worst), and mostly too high, where guessing mid-gap is 26% off. Any that it didn't find in the gap (6) count as at its edge. That passed our mark. The tests of the method as it's run here weren't blind: the calculation, and our rules for which values count, were refined after results on those cases had been seen, though nothing was fitted to them."}, "values": {"host_band_gap_eV": 2.27, "stable_charges": [4, 2, -3, -4], "further_charges_may_be_stable": true, "transition_levels": [{"charges": "+4/+2", "above_valence_band_eV": 0.15, "below_conduction_band_eV": 2.12}, {"charges": "+2/-3", "above_valence_band_eV": 1.46, "below_conduction_band_eV": 0.81}, {"charges": "-3/-4", "above_valence_band_eV": 1.7, "below_conduction_band_eV": 0.57}]}, "second_code": {"method": "For a random sample, VASP repeated this study in HSE06 with its own PAW files, from the same structures of r²SCAN's, which it relaxed. It shares the host's gap, the step from the supercell's k-point to the valence-band top, the permittivity and r²SCAN's changes in a larger supercell. It tried only the spins that r²SCAN had, and made no search for a lower state.", "levels_above_valence_band": {"(+4/+2)": {"dft_eV": 0.15, "VASP_eV": 0.07, "difference_as_percent_of_the_gap": -3.7}, "(+2/−3)": {"dft_eV": 1.46, "VASP_eV": 1.45, "difference_as_percent_of_the_gap": -0.4}, "(−3/−4)": {"dft_eV": 1.7, "VASP_eV": 1.68, "difference_as_percent_of_the_gap": -0.6}}, "formation_energy_from_the_elements_in_mid_gap": {"dft_eV": 8.53, "VASP_eV": 8.5, "difference_as_percent": -0.4}}}, "DD-RSH-CAM": {"method": {"name": "DD-RSH-CAM supercell at one k-point, with the atoms relaxed from where r²SCAN left them after a search in PBEsol, and corrected for its size, with r²SCAN's changes of energy in a larger supercell of 160 atoms", "program": "Our DFT code, after the semilocal runs in VASP 6.6.1, with our own scripts for the search, the relaxations and the size correction", "known_error": "As it's run here, against 31 measured levels of 4d and 5d metals on a site (21 in Si or Ge), this method was 0.17 eV off on average, or 13% of the gap (32% at worst), and mostly too high, where guessing mid-gap is 25% off. Any that it didn't find in the gap (6) count as at its edge. That passed our mark. It gave no value for 2 more. The tests of the method as it's run here weren't blind: the calculation, and our rules for which values count, were refined after results on those cases had been seen, though nothing was fitted to them."}, "values": {"host_band_gap_eV": 2.31, "stable_charges": [4, 2, -3, -4], "further_charges_may_be_stable": true, "transition_levels": [{"charges": "+4/+2", "above_valence_band_eV": 0.18, "below_conduction_band_eV": 2.13}, {"charges": "+2/-3", "above_valence_band_eV": 1.53, "below_conduction_band_eV": 0.78}, {"charges": "-3/-4", "above_valence_band_eV": 1.74, "below_conduction_band_eV": 0.57}]}, "second_code": {"method": "For a random sample, VASP repeated this study in DD-RSH-CAM with its own PAW files, from the same structures of r²SCAN's, which it relaxed. It shares the host's gap, the step from the supercell's k-point to the valence-band top, the permittivity and r²SCAN's changes in a larger supercell. It tried only the spins that r²SCAN had, and made no search for a lower state.", "levels_above_valence_band": {"(+4/+2)": {"dft_eV": 0.18, "VASP_eV": 0.08, "difference_as_percent_of_the_gap": -4.2}, "(+2/−3)": {"dft_eV": 1.53, "VASP_eV": 1.51, "difference_as_percent_of_the_gap": -1.0}, "(−3/−4)": {"dft_eV": 1.74, "VASP_eV": 1.65, "difference_as_percent_of_the_gap": -3.9}}}}}, "agreement": "The functionals r²SCAN, HSE06 and DD-RSH-CAM agree that this defect can turn positive (a donor level) or negative (an acceptor level), but not on its charges: in r²SCAN it is stable at a charge of +4, +2, −2, −3 and −4; in HSE06 and DD-RSH-CAM at +4, +2, −3 and −4. A level counts here however deep it is, and needn't dope the crystal. Further charges may be stable in HSE06 and DD-RSH-CAM. Of the levels that can be compared, (+4/+2) differs most: r²SCAN, HSE06 and DD-RSH-CAM put it 14%, 7% and 8% of the way up their gaps, and differ by 7% of the gap. These results aren't independent: the hybrids start from r²SCAN's structures and spins, or from each other's, and try no other charge, and r²SCAN takes HSE06's band edges.", "formation_energy_from_the_elements_in_mid_gap": {"about": "The guest comes from its element at 0 K, and any atom that it replaces returns to its own, so no compound limits their chemical potentials. The Fermi level is in the middle of HSE06's gap, and each method has its own lowest charge there. The elements have r²SCAN's structures and magnetic orders in each method, but for weak moments and moves worth under 0.05 eV, and any change that r²SCAN found in a larger supercell is added in each. Unless it's noted otherwise, the r²SCAN and rev-vdW-DF2 values are VASP's, shifted by our DFT code's difference from it on single points in r²SCAN. The HSE06 value comes from the same code and supercells as its levels, with no dispersion forces. The rev-vdW-DF2 value comes from single points in VASP on r²SCAN's structures and spins, at each charge within 0.5 eV of the lowest in r²SCAN. HSE06's and rev-vdW-DF2's formation energies haven't been checked against measurements. HSE06's value rests on elemental Ta, and a hybrid is poorly suited to a metal with partly filled d bands.", "r²SCAN": {"program": "VASP, shifted towards our DFT code", "charge": 2, "energy_eV": 8.65}, "HSE06": {"program": "our DFT code", "charge": 2, "energy_eV": 8.53, "by_charge_with_fermi_level_at_valence_band_top_eV": {"+4": 5.96, "+2": 6.26, "−3": 13.55, "−4": 15.25}}, "rev-vdW-DF2": {"program": "VASP, shifted towards our DFT code", "charge": 2, "energy_eV": 8.15}, "agreement": {"on_the_sign": "they agree", "spread_eV": 0.5, "spread_as_percent_of_the_mean_size": 6}}, "explaining_quantities": {"about": "These are for the first supercell, and the charges that came out stable, except those whose energy is only an estimate. Each functional relaxes from the last one's structure, and stops once it's predicted to gain under 8 meV more (16 in r²SCAN, after its first step), so distances may be a few hundredths of an Å off its own minimum, or still the last one's. One k-point can split bonds that should be equal, by as much as 6% for a soft centre in a narrow gap, and so a splitting of that size doesn't show a real distortion. A guest's move off its site may be false too. Orbitals are Kohn–Sham ones at the supercell's one k-point, which misses the band edges, and count from that functional's own valence-band top with no correction for the cell's charge, so they aren't transition levels. The nearest atoms needn't all be bonded.", "host_band_edges_on_r²SCAN's_structure_with_the_mean_potentials_aligned": {"r²SCAN": {"valence_band_top_eV": 0.0, "conduction_band_bottom_eV": 1.58}, "HSE06": {"valence_band_top_eV": -0.42, "conduction_band_bottom_eV": 1.85}}, "host_static_permittivity_in_r²SCAN_principal_values": [33.6, 38.1, 57.0], "r²SCAN": {"moments_and_shares": "within VASP's atomic spheres", "nearest_atoms_of_the_replaced_atom_Å": {"N": [1.95, 2.03, 2.04, 2.04, 2.23, 2.26]}, "by_charge": {"+4": {"nearest_atoms_Å": {"N": [2.07, 2.08, 2.16, 2.26, 2.28, 2.3]}, "guest_off_its_site_Å": 0.1, "largest_move_of_a_host_atom_Å": 1.58, "the_cell's_moment_μB": 0, "highest_filled_orbital": {"eV": -0.27, "percent_on_the_guest": 3}, "lowest_empty_orbital": {"eV": 0.41, "percent_on_the_guest": 29}}, "+2": {"nearest_atoms_Å": {"N": [2.23, 2.3, 2.33, 2.43, 2.96], "Ta": [2.91]}, "guest_off_its_site_Å": 1.56, "largest_move_of_a_host_atom_Å": 1.88, "the_cell's_moment_μB": 0, "highest_filled_orbital": {"eV": -0.03, "percent_on_the_guest": 11}, "lowest_empty_orbital": {"eV": 1.58, "percent_on_the_guest": 5}}, "-2": {"is_settled": false, "no_atom_moved_in_this_functional": true, "nearest_atoms_Å": {"N": [2.01, 2.15, 2.18, 2.2, 2.21, 2.7]}, "guest_off_its_site_Å": 0.21, "largest_move_of_a_host_atom_Å": 0.35, "the_cell's_moment_μB": 0, "highest_filled_orbital": {"eV": 0.24, "percent_on_the_guest": 25}, "lowest_empty_orbital": {"eV": 1.07, "percent_on_the_guest": 33}}, "-3": {"nearest_atoms_Å": {"N": [2.06, 2.23, 2.23, 2.24, 2.42, 2.6]}, "guest_off_its_site_Å": 0.13, "largest_move_of_a_host_atom_Å": 0.32, "the_cell's_moment_μB": 1, "moment_on_the_guest_μB": 0.29, "highest_filled_orbital": {"eV": 0.59, "percent_on_the_guest": 34}, "lowest_empty_orbital": {"eV": 1.32, "percent_on_the_guest": 35}}, "-4": {"nearest_atoms_Å": {"N": [2.02, 2.09, 2.35, 2.65, 2.71], "Ta": [2.95]}, "guest_off_its_site_Å": 0.82, "largest_move_of_a_host_atom_Å": 0.59, "the_cell's_moment_μB": 0, "highest_filled_orbital": {"eV": 0.55, "percent_on_the_guest": 31}, "lowest_empty_orbital": {"eV": 2.16, "percent_on_the_guest": 0}}}}, "HSE06": {"moments_and_shares": "Hirshfeld's and Voronoi's, in our DFT code", "nearest_atoms_of_the_replaced_atom_Å": {"N": [1.95, 2.03, 2.04, 2.04, 2.23, 2.25]}, "by_charge": {"+4": {"nearest_atoms_Å": {"N": [2.03, 2.06, 2.14, 2.31, 2.33, 2.36]}, "guest_off_its_site_Å": 0.14, "largest_move_of_a_host_atom_Å": 1.61, "the_cell's_moment_μB": 0, "highest_filled_orbital": {"eV": -0.27, "percent_on_the_guest": 3}, "lowest_empty_orbital": {"eV": 1.05, "percent_on_the_guest": 24}}, "+2": {"nearest_atoms_Å": {"N": [2.3, 2.3, 2.38, 2.46, 2.96], "Ta": [2.95]}, "guest_off_its_site_Å": 1.56, "largest_move_of_a_host_atom_Å": 1.91, "the_cell's_moment_μB": 0, "highest_filled_orbital": {"eV": -0.02, "percent_on_the_guest": 5}, "lowest_empty_orbital": {"eV": 2.48, "percent_on_the_guest": 8}}, "-3": {"nearest_atoms_Å": {"N": [2.07, 2.24, 2.25, 2.26, 2.43, 2.61]}, "guest_off_its_site_Å": 0.13, "largest_move_of_a_host_atom_Å": 0.32, "the_cell's_moment_μB": 1, "moment_on_the_guest_μB": 0.31, "highest_filled_orbital": {"eV": 0.45, "percent_on_the_guest": 23}, "lowest_empty_orbital": {"eV": 2.11, "percent_on_the_guest": 28}}, "-4": {"nearest_atoms_Å": {"N": [2.03, 2.09, 2.37, 2.7, 2.71], "Ta": [2.95]}, "guest_off_its_site_Å": 0.82, "largest_move_of_a_host_atom_Å": 0.59, "the_cell's_moment_μB": 0, "highest_filled_orbital": {"eV": 0.57, "percent_on_the_guest": 22}, "lowest_empty_orbital": {"eV": 2.88, "percent_on_the_guest": 0}}}}, "DD-RSH-CAM": {"moments_and_shares": "Hirshfeld's and Voronoi's, in our DFT code", "nearest_atoms_of_the_replaced_atom_Å": {"N": [1.95, 2.03, 2.04, 2.04, 2.23, 2.25]}, "by_charge": {"+4": {"nearest_atoms_Å": {"N": [2.04, 2.08, 2.15, 2.33, 2.36, 2.38]}, "guest_off_its_site_Å": 0.15, "largest_move_of_a_host_atom_Å": 1.63, "the_cell's_moment_μB": 0, "highest_filled_orbital": {"eV": -0.27, "percent_on_the_guest": 3}, "lowest_empty_orbital": {"eV": 1.1, "percent_on_the_guest": 22}}, "+2": {"nearest_atoms_Å": {"N": [2.28, 2.36, 2.43, 2.51, 2.95], "Ta": [2.95]}, "guest_off_its_site_Å": 1.59, "largest_move_of_a_host_atom_Å": 1.92, "the_cell's_moment_μB": 0, "highest_filled_orbital": {"eV": 0.03, "percent_on_the_guest": 4}, "lowest_empty_orbital": {"eV": 2.52, "percent_on_the_guest": 12}}, "-3": {"nearest_atoms_Å": {"N": [2.07, 2.25, 2.26, 2.26, 2.43, 2.6]}, "guest_off_its_site_Å": 0.13, "largest_move_of_a_host_atom_Å": 0.32, "the_cell's_moment_μB": 1, "moment_on_the_guest_μB": 0.29, "highest_filled_orbital": {"eV": 0.3, "percent_on_the_guest": 20}, "lowest_empty_orbital": {"eV": 2.22, "percent_on_the_guest": 25}}, "-4": {"nearest_atoms_Å": {"N": [2.04, 2.1, 2.38, 2.7, 2.71], "Ta": [2.95]}, "guest_off_its_site_Å": 0.81, "largest_move_of_a_host_atom_Å": 0.59, "the_cell's_moment_μB": 0, "highest_filled_orbital": {"eV": 0.5, "percent_on_the_guest": 19}, "lowest_empty_orbital": {"eV": 2.92, "percent_on_the_guest": 0}}}}}, "structure": {"host": {"relaxed_in": "r²SCAN", "relaxed_by": "our DFT code", "cell": {"a": 3.872, "b": 10.262, "c": 10.298}, "sites": [["Ta", "4c", 0, 0.1966, 0.25], ["Ta", "8f", 0, 0.1334, 0.56], ["N", "4c", 0, 0.763, 0.25], ["N", "8f", 0, 0.047, 0.1187], ["N", "8f", 0, 0.3079, 0.0741]], "starting_structure": "a measured one from the Crystallography Open Database"}, "defect_in_r²SCAN": {"supercell_vectors_Å": [[0.0, -10.262, 0.0], [0.0, 0.0, 10.298], [-9.681, -5.131, 0.0]], "the_16_nearest_atoms_from_the_guest_by_charge_Å": {"+4": [["N", 1.97, 0.64, 0.05], ["N", 0.03, -0.97, -1.84], ["N", -0.11, 1.09, 1.86], ["N", -1.17, -1.71, 0.89], ["N", -1.98, -0.95, 0.61], ["N", -0.11, 1.77, -1.47], ["Ta", 1.86, 1.72, 1.85], ["Ta", -0.05, 0.57, -3.21], ["Ta", 1.86, 2.34, -1.32], ["Ta", -0.01, -2.9, -1.57], ["Ta", -1.96, 1.9, 2.0], ["Ta", -1.97, 2.47, -1.43], ["N", 0.0, -1.9, 3.19], ["N", -1.95, 3.18, 0.46], ["N", 1.77, 3.27, 0.54], ["Ta", 3.84, -0.08, -0.05]], "+2": [["N", 1.54, 0.27, -1.58], ["N", -1.37, 1.56, -0.98], ["N", 0.57, -0.96, 2.05], ["N", 0.61, 2.13, 1.01], ["Ta", 0.59, -2.66, 1.02], ["N", 1.0, 0.1, -2.79], ["N", 2.36, 1.26, -1.27], ["Ta", 0.6, 0.97, 2.79], ["Ta", -1.31, 2.65, 0.79], ["Ta", 0.63, -1.94, -2.57], ["N", -1.34, 1.48, 2.65], ["N", -3.25, -0.98, -0.54], ["N", -1.35, -3.17, 0.84], ["Ta", -3.25, 0.91, -1.12], ["N", 0.62, -3.36, -1.01], ["N", -1.33, -2.34, -2.53]], "-2, not settled": [["N", 0.01, -1.88, 0.72], ["N", 0.01, 1.8, -1.18], ["N", 0.02, -0.93, -1.97], ["N", -2.02, 0.77, 0.39], ["N", 2.04, 0.76, 0.39], ["N", 0.02, 1.35, 2.33], ["Ta", 0.02, -2.63, -1.09], ["Ta", 0.0, 0.74, -3.04], ["Ta", -1.94, 2.43, -0.99], ["Ta", 1.97, 2.42, -0.99], ["Ta", -1.91, 1.82, 2.16], ["Ta", 1.96, 1.82, 2.15], ["N", -1.93, 1.42, -3.0], ["N", 1.95, 1.43, -3.0], ["Ta", -3.87, 0.09, 0.2], ["N", 0.03, -1.76, 3.46]], "-3": [["N", 0.01, -1.95, 0.65], ["N", -2.06, 0.82, 0.26], ["N", 2.06, 0.82, 0.26], ["N", 0.0, -0.9, -2.06], ["N", 0.0, 1.98, -1.4], ["N", 0.01, 1.37, 2.22], ["Ta", 0.01, -2.58, -1.18], ["Ta", -0.01, 0.76, -3.12], ["Ta", -1.93, 2.45, -1.11], ["Ta", 1.94, 2.45, -1.12], ["Ta", -1.91, 1.83, 2.02], ["Ta", 1.94, 1.83, 2.02], ["N", 0.01, -1.76, 3.35], ["Ta", -3.88, 0.13, 0.09], ["Ta", 0.01, -3.32, 2.01], ["Ta", 3.89, 0.14, 0.09]], "-4": [["N", -0.9, -1.81, -0.01], ["N", 1.66, 1.15, -0.5], ["N", -0.39, 1.72, 1.55], ["N", -2.39, 1.05, -0.46], ["N", -0.43, -0.55, -2.62], ["Ta", -0.46, -2.26, -1.84], ["Ta", 1.55, 2.15, 1.32], ["N", -0.37, -1.52, 2.67], ["N", -0.39, 2.36, -2.15], ["Ta", -0.4, 0.36, 3.25], ["Ta", -2.32, 2.08, 1.29], ["Ta", -0.46, -3.11, 1.31], ["Ta", 3.48, 0.4, -0.62], ["Ta", 1.51, 2.73, -1.83], ["N", 1.56, 0.96, 3.17], ["N", 3.45, -1.47, 0.01]]}}}, "notes": {"on all the methods": ["Charges from +4 to −4 were calculated, in a supercell of 80 atoms whose images lie 10.3 Å apart. There, at one mean-value k-point, away from Γ, VASP relaxed 219 defect structures with PBEsol, and then, with r²SCAN, the best at each charge that the defect held. A relaxation stops, often at its first step in the second functional, once it is predicted to gain under 4 meV more in the first or 8 meV in the second (16 after its first step), and that gain is counted. One that runs out of steps may have up to 50 meV left. The size correction (after Kumagai and Oba) uses a static permittivity of 34 to 57 by axis. Of the structures in PBEsol, 76 began from random distortions on the reported site, at charges of +4, +3, +2, −1, −2, −3 and −4, and 31 of these came to no usable end. Where PBEsol left other forms near the best there, the lowest few were relaxed in r²SCAN too. Last, 13 in PBEsol began from the best structure of a nearby charge, which led to a lower state at a charge of +2, +1 and 0. That stage, with its finds carried to nearby charges, lowered the first supercell's own state by 0.13 eV at +2, 0.37 eV at +1 and 0.44 eV at 0. Since the first supercell's size can decide between close structures, three more of them, at charges of +3, −3 and −4, were relaxed in r²SCAN in a larger one too. No clearly lower state came of that. Each of two sites of Ta had its own search through the charges. The numbers here are for the site Ta2, on which the defect costs least in r²SCAN, to within 0.05 eV, at a charge of +2.", "The levels on the other site are only for information, and are from r²SCAN's energies in the first supercell, counted from HSE06's valence-band top. On Ta1 it costs 0.34 eV more in mid-gap, and has (+2/−2) at 1.09 eV; (−2/−3) at 1.31 eV; (−3/−4) at 1.47 eV.", "Only the nearest neighbours are listed, so longer bonds may be left out.", "An element's sites are numbered in the order in which the structure lists them.", "Every value leaves out spin–orbit coupling, which in r²SCAN hardly changes the host's gap.", "The host was relaxed with its symmetry kept. On a coarser k-mesh that both codes took, VASP's gap with the supercell's PAW files differs from our DFT code's in HSE06 by −0.074 eV (−3.2%), and in DD-RSH-CAM by −0.147 eV (−6.4%). The conduction-band bottom is set by our DFT code's gap, so depths below it from VASP's cells would change by as much against VASP's own.", "DD-RSH-CAM's share of exact exchange comes from the electronic permittivity in r²SCAN, and wasn't made self-consistent. Fitted to the screening in the random-phase approximation on r²SCAN's bands, its inverse range is 1.43 Å⁻¹.", "The search can still miss a lower structure. In 91 settled defects of a random sample, twelve further random starting structures at each charge that they held lowered the least energy at some Fermi level by over 0.1 eV in 11, in r²SCAN's first supercell. The median of those falls was 0.4 eV (17% of the gap), and the largest 1.9 eV. Counting unstable charges too, 27 of 424 states fell by over 0.1 eV. This record's values include no such further random structures.", "At a charge of +2, +1 and 0, the search's last stage replaced its earlier state, for a gain of under 0.5 eV. That earlier state could still be the lower in a larger supercell or a hybrid.", "To scale any error here, 0.1 eV is 4.4% of this crystal's gap in HSE06. The tests and other runs of ours that the methods' notes cite mostly used earlier builds of the programs."], "on r²SCAN": ["Aligned by the mean electrostatic potential, HSE06's valence-band top lies 0.42 eV below r²SCAN's, and its conduction-band bottom 0.26 eV above r²SCAN's, whose gap is 1.58 eV with the supercell's settings. Unless it is said below, a deep level stays put while those edges move, so its depth changes by that edge's shift.", "With r²SCAN, VASP also relaxed the states that are stable or nearly so in a larger supercell, of 160 atoms whose images lie 12.9 Å apart, and corrected them likewise. That changed their energies by +0.21 eV at +4, +0.16 eV at +3, −0.18 eV at +2, +0.07 eV at +1, −0.01 eV at 0, +0.04 eV at −1, +0.04 eV at −2, +0.10 eV at −3 and +0.19 eV at −4. The results include those changes, while the structures and the relaxation that follows a capture are the first cell's. Any other charge takes the change of the nearest one that was repeated. Counting from the valence-band top, the first cell alone gave (+4/+3) at 0.49 eV; (+3/+2) at 0.52 eV; (+2/−2) at 1.29 eV; (−2/−3) at 1.38 eV; (−3/−4) at 1.54 eV. A still larger cell might move (+4/+2) and the formation energy by up to as much again, either way.", "The level (+4/+2) takes more than one electron at once (negative U), and there the charge +3 lies 0.13 eV higher. The level (+2/−2) takes more than one electron at once (negative U), and there the charge +1 lies 0.38 eV higher with its electron self-trapped (and its self-interaction taken out), 0 lies 0.53 eV higher and −1 lies 0.43 eV higher.", "At a charge of −4, it has 3 N at 2.02 to 2.35 Å, where Ta had 6 N at 1.95 to 2.26 Å (of which 3 N are now 2.65 to 3.22 Å away), and lies 0.8 Å off the site. At a charge of −3, with one unpaired electron and 69% of the atoms' spin on one Ag and two N, it has 5 N at 2.06 to 2.42 Å, where Ta had 6 N at 1.95 to 2.26 Å (of which 1 N is now 2.60 Å away). At a charge of −2, it has 5 N at 2.01 to 2.21 Å, where Ta had 6 N at 1.95 to 2.26 Å (of which 1 N is now 2.70 Å away). At a charge of +2, it has 4 N at 2.23 to 2.43 Å, where Ta had 6 N at 1.95 to 2.26 Å (of which 3 N are now 2.96 to 3.95 Å away), and lies 1.6 Å off the site, and one N atom has moved 1.9 Å off its site, and two N have formed a bond of 1.32 Å. At a charge of +4, it has 6 N at 2.07 to 2.30 Å, where Ta had 6 N at 1.95 to 2.26 Å, and 2 N atoms have moved 1.2 to 1.6 Å off their sites, and two N have formed a bond of 1.15 Å.", "At a charge of 0 it or the atoms near it can rearrange, but the best such structure that was found misses being stable by 0.53 eV where it comes nearest: it has 4 N at 2.08 to 2.33 Å, where Ta had 6 N at 1.95 to 2.26 Å (of which 3 N are now 2.95 to 3.77 Å away), and lies 1.4 Å off the site, and one N atom has moved 1.6 Å off its site, and two N have formed a bond of 1.27 Å.", "By these energies the crystal can't form from N₂ at 1000 K and 1 bar (−1.03 eV for N), so the growth that needs the least of that gas is taken, whether or not it is the best.", "At a charge of −1 the defect can capture an electron from the conduction-band bottom, which frees 1.36 eV. The atoms then move, by 2.2 amu^½ Å in mass-weighted distance, and give 0.46 eV to phonons, so the emission peaks at 0.90 eV. Of that relaxation, 0.17 eV is the correction for the cell's size, mostly for the ions' polarisation beyond it. The motion and its forces are only those within the cell. By the forces that set off that motion, the phonons' mean energy is 61 meV, and so the Huang–Rhys factor is 7.5. That makes the band 0.39 eV wide at half its height in the cold, and 0.43 eV at 300 K. The two states' parabolas cross 0.44 eV up, which is the classical barrier to capture without light. Any error in HSE06's gap passes into these energies. This capture is at the level (−1/−2), 0.91 eV above the valence-band top and 1.36 eV below the conduction-band bottom. That isn't among the levels above, since the state at a charge of −1 misses being stable by 0.43 eV where it comes nearest. In that state, with one unpaired electron and 75% of the atoms' spin on one Ag and four N, it has 6 N at 2.03 to 2.46 Å, where Ta had 6 N at 1.95 to 2.26 Å. Stiff modes rule the phonons' mean energy, so the Huang–Rhys factor is a lower bound. This isn't the light of a transition within Ag's own d or f shells, which wasn't calculated. In our tests of an earlier version of this method in GaN, emission peaks were 0.15 to 0.9 eV too low, or 4 to 26% of its gap.", "Where Ag has a partly filled d or f shell, its levels are less sure, since r²SCAN misplaces such a shell. The spin isn't settled, since in the first supercell, with two unpaired electrons the charge of −2 lies only about 0.14 eV higher than with none.", "With the Fermi level at the valence-band top, the formation energy is 6.36 eV at a charge of +1. By these runs that charge is never stable.", "The level (+4/+2) lies inside r²SCAN's own valence band, and would leave the gap if it moved with that edge to HSE06's. The charge −3 is stable by only 0.10 eV, which is within this method's error, so it may not be stable at all.", "The chemical potentials rest on energies at 0 K in r²SCAN, by our DFT code, of the elements, the host and any competing phases, each relaxed within its symmetry and searched for lower magnetic states in small cells. Those phases were picked from lists of known and predicted crystals by earlier calculations and learned potentials' estimates, so one may have been missed. Unmeasured cells that seem to be only the host with a little of the guest weren't counted.", "The potentials depend on a compound of which our lists have no measured structure. If it isn't really so stable, the defect would usually cost less."], "on HSE06": ["Our DFT code then relaxed the perfect cell and twelve of the defect's structures in HSE06, on the same lattice. The perfect cell's atoms moved by up to 0.01 Å, which gained 0.03 eV, and the defect's structures were given the same moves beforehand. The valence-band top and the gap of 2.27 eV are HSE06's by our DFT code for the crystal's own cell, whose atoms were relaxed likewise, but on a k-mesh and with its symmetry kept. That hardly changed the gap.", "At each structure's end our DFT code searched for a lower electronic state, with the net spin free. The atoms were held in that search, so it can miss a state that is lower only once they have moved. For the states that count it found none more than 0.03 eV lower.", "With r²SCAN, VASP also relaxed the states that are stable or nearly so in a larger supercell, of 160 atoms whose images lie 12.9 Å apart, and corrected them likewise. That changed their energies by +0.21 eV at +4, +0.16 eV at +3, −0.18 eV at +2, +0.07 eV at +1, −0.01 eV at 0, +0.04 eV at −1, +0.04 eV at −2, +0.10 eV at −3 and +0.19 eV at −4. HSE06 wasn't run in that cell, and its energies at those charges are given the same changes. A still larger cell might move a level by up to as much again, either way. Any other charge takes the change of the nearest one that was repeated.", "As the Fermi level rises through the gap, the defect's charge goes from +4 to +2, then −3, then −4. (+4/+2) lies 0.15 eV above the valence-band top and 2.12 eV below the conduction-band bottom. It takes more than one electron at once, but there the charge +3 lies 0.08 eV higher, so near that a negative U isn't shown. (+2/−3) lies 1.46 eV above the valence-band top and 0.81 eV below the conduction-band bottom. It takes more than one electron at once (negative U), and there the charge +1 lies 0.63 eV higher, 0 lies 0.24 eV higher, −1 lies 0.90 eV higher and −2 lies 0.15 eV higher. (−3/−4) lies 1.70 eV above the valence-band top and 0.57 eV below the conduction-band bottom.", "Counting from the valence-band top, the study from r²SCAN's energies, in the same gap, has (+4/+2) at 0.31 eV; (+2/−2) at 1.34 eV; (−2/−3) at 1.43 eV; (−3/−4) at 1.63 eV.", "At a charge of −4, it has 3 N at 2.03 to 2.37 Å, where Ta had 6 N at 1.95 to 2.25 Å (of which 3 N are now 2.70 to 3.21 Å away), and lies 0.8 Å off the site. At a charge of −3, with one unpaired electron and 72% of the atoms' spin on one Ag and two N, it has 5 N at 2.07 to 2.43 Å, where Ta had 6 N at 1.95 to 2.25 Å (of which 1 N is now 2.61 Å away). At a charge of +2, it has 4 N at 2.30 to 2.46 Å, where Ta had 6 N at 1.95 to 2.25 Å (of which 3 N are now 2.96 to 3.97 Å away), and lies 1.6 Å off the site, and one N atom has moved 1.9 Å off its site, and two N have formed a bond of 1.30 Å. At a charge of +4, it has 6 N at 2.03 to 2.36 Å, where Ta had 6 N at 1.95 to 2.25 Å, and 2 N atoms have moved 1.2 to 1.6 Å off their sites, and two N have formed a bond of 1.11 Å.", "At a charge of 0 it can rearrange, but the best such structure that was found misses being stable by 0.24 eV where it comes nearest: it has 4 N at 2.13 to 2.37 Å, where Ta had 6 N at 1.95 to 2.25 Å (of which 3 N are now 3.03 to 3.83 Å away), and lies 1.4 Å off the site, and one N atom has moved 1.6 Å off its site, and two N have formed a bond of 1.23 Å.", "The defect's own relaxation in HSE06 gained 0.14 eV at +4, 0.17 eV at +3, 0.09 eV at +2, 0.02 eV at +1, 0.07 eV at 0, 0.01 eV at −1, 0.03 eV at −2, 0.02 eV at −3 and 0.03 eV at −4.", "The following capture's numbers are only for information, and aren't settled, since one of its two states isn't counted as stable. At a charge of −3 the defect can capture a hole from the valence-band top, which frees 1.31 eV. The atoms then move, by 2.3 amu^½ Å in mass-weighted distance, and give 0.56 eV to phonons, so the emission peaks at 0.75 eV. Of that relaxation, 0.14 eV is the correction for the cell's size, mostly for the ions' polarisation beyond it. The motion and its forces are only those within the cell. By the forces that set off that motion, the phonons' mean energy is 59 meV, and so the Huang–Rhys factor is 9.6. That makes the band 0.43 eV wide at half its height in the cold, and 0.47 eV at 300 K. The two states' parabolas cross 0.25 eV up, which is the classical barrier to capture without light. Any error in HSE06's gap passes into these energies. This capture is at the level (−2/−3), 1.31 eV above the valence-band top and 0.96 eV below the conduction-band bottom. That isn't among the levels above, since the state at a charge of −2 misses being stable by 0.15 eV where it comes nearest. In that state, it has 5 N at 2.02 to 2.24 Å, where Ta had 6 N at 1.95 to 2.25 Å (of which 1 N is now 2.70 Å away).", "Where Ag has a partly filled d or f shell, its levels are less sure, since its starting structures and spins come from semilocal functionals, and a hybrid too can misplace such a shell. That near the valence-band top, and at so high a charge, (+4/+2) may not lie in the gap at all, given the error of the correction for the cell's size."], "on DD-RSH-CAM": ["Our DFT code then relaxed the perfect cell and twelve of the defect's structures in DD-RSH-CAM, on the same lattice. The perfect cell's atoms moved by up to 0.01 Å, which gained 0.04 eV, and the defect's structures were given the same moves beforehand. The valence-band top and the gap of 2.31 eV are DD-RSH-CAM's by our DFT code for the crystal's own cell, whose atoms were relaxed likewise, but on a k-mesh and with its symmetry kept. That widened the gap by 0.01 eV. DD-RSH-CAM's share of exact exchange falls from 100% at short range to 11% at long range, which is the inverse of the crystal's electronic permittivity, and is half way between at 0.3 Å. Where a band edge is made of d levels whose shell isn't full, DD-RSH-CAM's gap can be far too wide: by 1 to 3 eV in the monoxides from MnO to NiO (Liu et al., 2020, J. Phys.: Condens. Matter 32, 015502). In our tests it is 0.7 eV too wide in TiO₂, whose shell is empty, and in LiCoO₂, whose cobalt has no moment, it is 6.5 eV where HSE06 gives 4.2.", "At each structure's end our DFT code searched for a lower electronic state, with the net spin free. The atoms were held in that search, so it can miss a state that is lower only once they have moved. For the states that count it found none more than 0.03 eV lower.", "With r²SCAN, VASP also relaxed the states that are stable or nearly so in a larger supercell, of 160 atoms whose images lie 12.9 Å apart, and corrected them likewise. That changed their energies by +0.21 eV at +4, +0.16 eV at +3, −0.18 eV at +2, +0.07 eV at +1, −0.01 eV at 0, +0.04 eV at −1, +0.04 eV at −2, +0.10 eV at −3 and +0.19 eV at −4. DD-RSH-CAM wasn't run in that cell, and its energies at those charges are given the same changes. A still larger cell might move a level by up to as much again, either way. Any other charge takes the change of the nearest one that was repeated.", "As the Fermi level rises through the gap, the defect's charge goes from +4 to +2, then −3, then −4. (+4/+2) lies 0.18 eV above the valence-band top and 2.13 eV below the conduction-band bottom. It takes more than one electron at once, but there the charge +3 lies 0.03 eV higher, so near that a negative U isn't shown. (+2/−3) lies 1.53 eV above the valence-band top and 0.78 eV below the conduction-band bottom. It takes more than one electron at once (negative U), and there the charge +1 lies 0.60 eV higher, 0 lies 0.18 eV higher, −1 lies 1.13 eV higher and −2 lies 0.30 eV higher. (−3/−4) lies 1.74 eV above the valence-band top and 0.57 eV below the conduction-band bottom.", "Counting from the valence-band top, the study from r²SCAN's energies, in HSE06's gap of 2.3 eV, has (+4/+2) at 0.31 eV; (+2/−2) at 1.34 eV; (−2/−3) at 1.43 eV; (−3/−4) at 1.63 eV. That puts (+4/+2) 1.96 eV, (+2/−2) 0.93 eV, (−2/−3) 0.84 eV and (−3/−4) 0.64 eV below HSE06's conduction-band bottom.", "At a charge of −4, it has 3 N at 2.04 to 2.38 Å, where Ta had 6 N at 1.94 to 2.25 Å (of which 3 N are now 2.70 to 3.20 Å away), and lies 0.8 Å off the site. At a charge of −3, with one unpaired electron and 71% of the atoms' spin on one Ag and two N, it has 5 N at 2.07 to 2.43 Å, where Ta had 6 N at 1.94 to 2.25 Å (of which 1 N is now 2.60 Å away). At a charge of +2, it has 4 N at 2.28 to 2.51 Å, where Ta had 6 N at 1.94 to 2.25 Å (of which 3 N are now 2.95 to 3.98 Å away), and lies 1.6 Å off the site, and one N atom has moved 1.9 Å off its site, and two N have formed a bond of 1.28 Å. At a charge of +4, it has 6 N at 2.04 to 2.38 Å, where Ta had 6 N at 1.94 to 2.25 Å, and 2 N atoms have moved 1.3 to 1.6 Å off their sites, and two N have formed a bond of 1.10 Å.", "At a charge of 0 it can rearrange, but the best such structure that was found misses being stable by 0.18 eV where it comes nearest: it has 4 N at 2.14 to 2.36 Å, where Ta had 6 N at 1.94 to 2.25 Å (of which 3 N are now 3.04 to 3.82 Å away), and lies 1.4 Å off the site, and one N atom has moved 1.7 Å off its site, and two N have formed a bond of 1.22 Å.", "The defect's own relaxation in DD-RSH-CAM gained 0.20 eV at +4, 0.24 eV at +3, 0.14 eV at +2, 0.20 eV at +1, 0.10 eV at 0, 0.02 eV at −1, 0.05 eV at −2, 0.03 eV at −3 and 0.03 eV at −4.", "The following capture's numbers are only for information, and aren't settled, since one of its two states isn't counted as stable. At a charge of −3 the defect can capture a hole from the valence-band top, which frees 1.23 eV. The atoms then move, by 2.2 amu^½ Å in mass-weighted distance, and give 0.53 eV to phonons, so the emission peaks at 0.70 eV. Of that relaxation, 0.14 eV is the correction for the cell's size, mostly for the ions' polarisation beyond it. The motion and its forces are only those within the cell. By the forces that set off that motion, the phonons' mean energy is 59 meV, and so the Huang–Rhys factor is 9.0. That makes the band 0.41 eV wide at half its height in the cold, and 0.46 eV at 300 K. The two states' parabolas cross 0.24 eV up, which is the classical barrier to capture without light. Any error in DD-RSH-CAM's gap passes into these energies. This capture is at the level (−2/−3), 1.23 eV above the valence-band top and 1.08 eV below the conduction-band bottom. That isn't among the levels above, since the state at a charge of −2 misses being stable by 0.30 eV where it comes nearest. In that state, it has 5 N at 2.02 to 2.26 Å, where Ta had 6 N at 1.94 to 2.25 Å (of which 1 N is now 2.69 Å away).", "Where Ag has a partly filled d or f shell, its levels are less sure, since its starting structures and spins come from semilocal functionals, and a hybrid too can misplace such a shell. That near the valence-band top, and at so high a charge, (+4/+2) may not lie in the gap at all, given the error of the correction for the cell's size."]}, "run_times": ["HSE06 single point, with a search for lower states, in our DFT code, 2 runs (80 atoms): 292 to 618 s each on 8 vCPUs (AMD EPYC).", "HSE06 relaxation, with a search for lower states, in our DFT code, 13 runs (80 atoms): 414 to 6,981 s each on 8 vCPUs (AMD EPYC, Intel Xeon).", "HSE06 band edges of the host in our DFT code (16 atoms): 33 s on 16 vCPUs (AMD EPYC).", "HSE06 relaxation of the host's own cell in our DFT code (16 atoms): 104 s on 8 vCPUs (AMD EPYC).", "HSE06 band edges of the host in our DFT code (16 atoms): 78 s on 8 vCPUs (AMD EPYC).", "DD-RSH-CAM single point, with a search for lower states, in our DFT code, 2 runs (80 atoms): 398 to 937 s each on 8 vCPUs (AMD EPYC).", "DD-RSH-CAM relaxation, with a search for lower states, in our DFT code, 13 runs (80 atoms): 778 to 6,150 s each on 8 vCPUs (AMD EPYC, Intel Xeon).", "DD-RSH-CAM band edges of the host in our DFT code (16 atoms): 43 s on 16 vCPUs (AMD EPYC).", "DD-RSH-CAM relaxation of the host's own cell in our DFT code (16 atoms): 138 s on 8 vCPUs (AMD EPYC).", "DD-RSH-CAM band edges of the host in our DFT code (16 atoms): 245 s on 8 vCPUs (Intel Xeon).", "HSE06 single point of a reference in our DFT code, 2 runs (1 atoms): 20 to 34 s each on 8 vCPUs (AMD EPYC).", "r²SCAN single point, with a search for lower states, in our DFT code, 6 runs (80 atoms): 58 to 190 s each on 8 vCPUs (AMD EPYC).", "r²SCAN single point of a reference in our DFT code, 2 runs (1 atoms): 5 to 7 s each on 8 vCPUs (AMD EPYC).", "G₀W₀ of the host in our DFT code (16 atoms): 69 s on 16 vCPUs (Intel Xeon).", "G₀W₀ of a doped supercell in our DFT code, 5 runs (80 atoms): 105 to 125 s each on 16 vCPUs (AMD EPYC)."]}